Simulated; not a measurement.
{"formula": "CoS2", "space_group": "Pa-3", "property": "the elastic constants, and the bulk, shear and Young's moduli", "method": {"name": "small strains, starting from the crystal as relaxed in r²SCAN+D3", "program": "our DFT code", "run_in": "r²SCAN+D3", "as_run": ["Our DFT code strained the relaxed crystal, in r²SCAN+D3."], "in_general": "The cell is strained slightly along each independent direction, its atoms are relaxed, and the elastic constants are read from the stresses, in the ground state's own method and magnetic order. The moduli are Hill's means for a dense polycrystal at 0 K. They say how a perfect crystal gives at first, and nothing of when it yields or breaks. Our DFT code, VASP or ABINIT gives the forces and stresses, and our own scripts fit the constants to them. Outside our DFT code they also relax the atoms, and they correct VASP's stress for its cutoff.", "caveats": ["The ground state's runs didn't search the filling of the open d or f shell, so a state of lower energy, perhaps with a gap, may have been missed."]}, "notes": ["Our DFT code strained the relaxed crystal, in r²SCAN+D3."], "values": {"bulk_modulus_in_GPa": 123, "shear_modulus_in_GPa": 72, "Young's_modulus_in_GPa": 181}, "structure": {"cell": {"a": 5.494}, "sites": [["Co", "4a", 0, 0, 0], ["S", "8c", 0.3899, 0.3899, 0.3899]], "relaxed_in": "r²SCAN+D3", "starting_structure": "a measured one from the Crystallography Open Database"}, "notes_on_the_results": {"notes": ["Elastic constants in GPa (atoms relaxed under strains of about 2%): C₁₁ = 204, C₁₂ = 82.4, C₄₄ = 80.9.", "A polycrystal, by Hill's mean: bulk modulus 123 GPa, shear modulus 72.1 GPa, Young's modulus 181 GPa, Poisson's ratio 0.25."]}, "run_times": {"this_calculation": ["Our DFT code, r²SCAN+D3 relaxation in a fixed cell for the elastic constants, 3 runs (12 atoms, 13×13×13 k-mesh, spin-polarised): from 1.8 min (1 step) to 6.9 min (4 steps) on 16 vCPUs, summing to 15 min."]}}